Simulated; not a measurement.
{"formula": "GeSi", "space_group": "F-43m", "property": "a dopant's or impurity's charge states, levels and formation energy", "of": {"defect": "Sb on Ge's site"}, "series": ["Guests on Ge's site in GeSi (F-43m)", "Sb on Ge's site in different crystals"], "results": {"r²SCAN": {"method": {"name": "r²SCAN supercell at one k-point, searched from several starting structures in PBEsol, corrected for its size, and set against HSE06's band edges, with the energies of the states that are stable or nearly so from a larger supercell of 128 atoms at four k-points", "program": "VASP 6.6.1 for the supercells and the alignment of the band edges, and our DFT code for the host's permittivities, gap in HSE06 and competing phases, with our own scripts for the search, the relaxations and the size correction", "known_error": "As it's run here, 16 levels of single donors were 0.12 eV from measured ones on average, or 39% of their mean depth. It gave no value for 4 more, which may be the harder ones. The tests of the method as it's run here weren't blind: the calculation, and our rules for which values count, were refined after results on those cases had been seen, though nothing was fitted to them. With earlier builds and no larger supercell, a blind test missed our pass mark on 20 donors, whose depths were 0.15 eV from measured ones on average (75% of the mean depth). Formation energies were checked only for 8 interstitial 3d metals in Si, and were 0.43 eV (16%) from measured ones on average, and mostly too low.", "formation_energies": "They are VASP's, all lowered by 0.03 eV, which is our DFT code's difference from it on single points at a charge of +1, each with its own elements. That is because VASP's PAW files here are lighter."}, "values": {"host_band_gap_in_HSE06_eV": 1.09, "stable_charges": [1, 0], "further_charges_may_be_stable": true, "transition_levels": [{"charges": "+1/0", "rests_on": "a hydrogen-like model with r²SCAN's band mass", "above_valence_band_eV": 1.07, "below_conduction_band_eV": 0.02, "kind": "shallow donor"}], "formation_energy_with_fermi_level_at_valence_band_top_eV": {"+1": 0.28, "0": 1.35}, "formation_energy_with_fermi_level_in_mid_gap_eV": 0.82, "growth_for_these_energies": {"favours_the_defect": "most", "chemical_potentials_from_elements_at_0_K_eV": {"Sb": 0.0, "Ge": 0.0}, "in_equilibrium_with": ["the phases into which the crystal would decompose, in its place", "elemental Ge", "elemental Sb"]}}, "bader_charges": {"method": "Bader's partition of r²SCAN's density in our DFT code, on VASP's structures and spins, in units of e. They are usually much smaller than formal charges.", "by_the_cell's_charge": {"+1": {"guest": -0.35, "atom_that_it_replaces": -0.34, "nearest_neighbours": [{"element": "Si", "count": 4, "mean_charge": 0.32, "in_the_perfect_crystal": 0.34}]}}}, "second_code": {"method": "Our DFT code repeated the stable states in r²SCAN as single points on VASP's structures and spins, with its own PAW files and its own energies of the elements. It then searched each for a lower electronic state, with the spin free and the atoms held. The structures, the band edges, any change in a larger supercell and any hydrogen-like estimate are taken from the first calculation, so those aren't checked.", "formation_energy_from_the_elements_in_mid_gap": {"VASP_eV": 0.85, "dft_eV": 0.82, "difference_as_percent": -3.4}, "search_by_charge": {"+1": "It found no state more than 0.05 eV lower."}}}, "HSE06": {"method": {"name": "HSE06 supercell at one k-point, with the atoms relaxed from where r²SCAN left them after a search in PBEsol, and corrected for its size, with r²SCAN's changes of energy in a larger supercell of 128 atoms at four k-points", "program": "Our DFT code, after the semilocal runs in VASP 6.6.1, with our own scripts for the search, the relaxations and the size correction", "known_error": "As it's run here, 19 levels of single donors were 0.10 eV from measured ones on average, or 32% of their mean depth. It gave no value for 1 more, which may be the harder ones. The tests of the method as it's run here weren't blind: the calculation, and our rules for which values count, were refined after results on those cases had been seen, though nothing was fitted to them. With an earlier build of VASP, no larger supercell and the atoms held, a blind test missed our pass mark on 20 donors, whose depths were 0.13 eV from measured ones on average (59% of the mean depth)."}, "values": {"host_band_gap_eV": 1.09, "stable_charges": [1, 0], "further_charges_may_be_stable": true, "transition_levels": [{"charges": "+1/0", "rests_on": "a hydrogen-like model with r²SCAN's band mass", "above_valence_band_eV": 1.07, "below_conduction_band_eV": 0.02, "kind": "shallow donor"}]}}, "DD-RSH-CAM": {"method": {"name": "DD-RSH-CAM supercell at one k-point, with the atoms relaxed from where r²SCAN left them after a search in PBEsol, and corrected for its size, with r²SCAN's changes of energy in a larger supercell of 128 atoms at four k-points", "program": "Our DFT code, after the semilocal runs in VASP 6.6.1, with our own scripts for the search, the relaxations and the size correction", "known_error": "As it's run here, 20 levels of single donors were 0.15 eV from measured ones on average, or 50% of their mean depth, and mostly too deep. The tests of the method as it's run here weren't blind: the calculation, and our rules for which values count, were refined after results on those cases had been seen, though nothing was fitted to them. With an earlier build of VASP, no larger supercell and the atoms held, a blind test missed our pass mark on 17 donors, whose depths were 0.19 eV from measured ones on average (79% of the mean depth)."}, "values": {"host_band_gap_eV": 1.01, "stable_charges": [1, 0], "further_charges_may_be_stable": true, "transition_levels": [{"charges": "+1/0", "rests_on": "a hydrogen-like model with r²SCAN's band mass", "above_valence_band_eV": 0.99, "below_conduction_band_eV": 0.02, "kind": "shallow donor"}]}}}, "agreement": "The functionals r²SCAN, HSE06 and DD-RSH-CAM agree that this defect can turn positive (a donor level), and that it is stable at a charge of +1 and 0. A level counts here however deep it is, and needn't dope the crystal. Further charges may be stable in each. The one level that can be compared is (+1/0): r²SCAN, HSE06 and DD-RSH-CAM make it shallow by the same hydrogen-like model, and differ by under 1% of the gap. These results aren't independent: the hybrids start from r²SCAN's structures and spins, or from each other's, and try no other charge, and r²SCAN takes HSE06's band edges.", "formation_energy_from_the_elements_in_mid_gap": {"about": "The guest comes from its element at 0 K, and any atom that it replaces returns to its own, so no compound limits their chemical potentials. The Fermi level is in the middle of HSE06's gap, and each method has its own lowest charge there. The elements have r²SCAN's structures and magnetic orders in each method, but for weak moments and moves worth under 0.05 eV, and any change that r²SCAN found in a larger supercell is added in each. Unless it's noted otherwise, the r²SCAN and rev-vdW-DF2 values are VASP's, shifted by our DFT code's difference from it on single points in r²SCAN. The HSE06 value comes from the same code and supercells as its levels, with no dispersion forces. The rev-vdW-DF2 value comes from single points in VASP on r²SCAN's structures and spins, at each charge within 0.5 eV of the lowest in r²SCAN. HSE06's and rev-vdW-DF2's formation energies haven't been checked against measurements.", "r²SCAN": {"program": "VASP, shifted towards our DFT code", "charge": 1, "energy_eV": 0.82}, "HSE06": {"program": "our DFT code", "charge": 1, "energy_eV": 0.78, "by_charge_with_fermi_level_at_valence_band_top_eV": {"+1": 0.23}}, "rev-vdW-DF2": {"program": "VASP, shifted towards our DFT code", "charge": 1, "energy_eV": 0.98}, "agreement": {"on_the_sign": "they agree", "spread_eV": 0.2, "spread_as_percent_of_the_mean_size": 23}}, "explaining_quantities": {"about": "These are for the first supercell, and the charges that came out stable, except those whose energy is only an estimate. Each functional relaxes from the last one's structure, and stops once it's predicted to gain under 8 meV more (16 in r²SCAN, after its first step), so distances may be a few hundredths of an Å off its own minimum, or still the last one's. One k-point can split bonds that should be equal, by as much as 6% for a soft centre in a narrow gap, and so a splitting of that size doesn't show a real distortion. A guest's move off its site may be false too. Orbitals are Kohn–Sham ones at the supercell's one k-point, which misses the band edges, and count from that functional's own valence-band top with no correction for the cell's charge, so they aren't transition levels. The nearest atoms needn't all be bonded.", "host_band_edges_on_r²SCAN's_structure_with_the_mean_potentials_aligned": {"r²SCAN": {"valence_band_top_eV": 0.0, "conduction_band_bottom_eV": 0.78}, "HSE06": {"valence_band_top_eV": -0.21, "conduction_band_bottom_eV": 0.89}}, "host_static_permittivity_in_r²SCAN_principal_values": [13.0, 13.0, 13.0], "r²SCAN": {"moments_and_shares": "within VASP's atomic spheres", "nearest_atoms_of_the_replaced_atom_Å": {"Si": [2.4, 2.4, 2.41, 2.4]}, "by_charge": {"+1": {"no_atom_moved_in_this_functional": true, "nearest_atoms_Å": {"Si": [2.56, 2.56, 2.56, 2.57]}, "guest_off_its_site_Å": 0.03, "largest_move_of_a_host_atom_Å": 0.18, "the_cell's_moment_μB": 0, "highest_filled_orbital": {"eV": -0.25, "percent_on_the_guest": 2}, "lowest_empty_orbital": {"eV": 1.12, "percent_on_the_guest": 5}}}}, "HSE06": {"moments_and_shares": "Hirshfeld's and Voronoi's, in our DFT code", "nearest_atoms_of_the_replaced_atom_Å": {"Si": [2.4, 2.4, 2.41, 2.4]}, "by_charge": {"+1": {"no_atom_moved_in_this_functional": true, "nearest_atoms_Å": {"Si": [2.56, 2.56, 2.56, 2.57]}, "guest_off_its_site_Å": 0.03, "largest_move_of_a_host_atom_Å": 0.18, "the_cell's_moment_μB": 0, "highest_filled_orbital": {"eV": -0.32, "percent_on_the_guest": 2}, "lowest_empty_orbital": {"eV": 1.47, "percent_on_the_guest": 3}}}}, "DD-RSH-CAM": {"moments_and_shares": "Hirshfeld's and Voronoi's, in our DFT code", "nearest_atoms_of_the_replaced_atom_Å": {"Si": [2.4, 2.4, 2.41, 2.4]}, "by_charge": {"+1": {"no_atom_moved_in_this_functional": true, "nearest_atoms_Å": {"Si": [2.56, 2.56, 2.56, 2.57]}, "guest_off_its_site_Å": 0.03, "largest_move_of_a_host_atom_Å": 0.18, "the_cell's_moment_μB": 0, "highest_filled_orbital": {"eV": -0.3, "percent_on_the_guest": 2}, "lowest_empty_orbital": {"eV": 1.37, "percent_on_the_guest": 3}}}}}, "structure": {"host": {"relaxed_in": "r²SCAN", "relaxed_by": "our DFT code", "cell": {"a": 5.547}, "sites": [["Ge", "4a", 0, 0, 0], ["Si", "4c", 0.25, 0.25, 0.25]], "starting_structure": "a calculated one from the Materials Project"}, "defect_in_r²SCAN": {"supercell_vectors_Å": [[-8.32, 0.0, 8.32], [0.0, 8.32, 8.32], [-8.32, 8.32, 0.0]], "the_16_nearest_atoms_from_the_guest_by_charge_Å": {"+1": [["Si", 1.47, -1.5, -1.46], ["Si", -1.46, -1.5, 1.47], ["Si", -1.49, 1.46, -1.49], ["Si", 1.49, 1.46, 1.49], ["Ge", -2.8, 2.77, 0.02], ["Ge", 0.02, 2.77, -2.8], ["Ge", -0.01, 2.77, 2.8], ["Ge", 2.8, 2.77, -0.01], ["Ge", -2.79, -0.01, 2.79], ["Ge", 2.79, -0.01, -2.79], ["Ge", -2.8, -0.05, -2.8], ["Ge", -2.79, -2.82, -0.02], ["Ge", -0.02, -2.82, -2.79], ["Ge", 2.8, -0.05, 2.81], ["Ge", 2.8, -2.82, 0.03], ["Ge", 0.03, -2.82, 2.8]]}}}, "notes": {"on all the methods": ["Charges from +1 to −1 were calculated, in a supercell of 54 atoms whose images lie 11.8 Å apart. There, at one mean-value k-point, away from Γ, VASP relaxed 14 defect structures with PBEsol, and then, with r²SCAN, the best at each charge that the defect held. A relaxation stops, often at its first step in the second functional, once it is predicted to gain under 4 meV more in the first or 8 meV in the second (16 after its first step), and that gain is counted. One that runs out of steps may have up to 50 meV left. The size correction (after Kumagai and Oba) uses a static permittivity of 13.0. Of the structures in PBEsol, 4 began from random distortions, at a charge of +1. Where PBEsol left other forms near the best there, the lowest few were relaxed in r²SCAN too. That stage found no clearly lower state that is counted.", "At a charge of +1, it has 4 Si at 2.56 Å, where Ge had 4 Si at 2.40 Å.", "At a charge of −1 the extra electrons spread widely from each of the search's usual starting structures that settled in PBEsol, whose conduction band lies too low. So four distorted starting structures were relaxed again at a k-point where that band lies 0.15 eV higher. None gave a settled structure with those electrons localised in the gap. A DX centre isn't ruled out.", "Only the nearest neighbours are listed, so longer bonds may be left out.", "Every value leaves out spin–orbit coupling, which in r²SCAN narrows the host's gap by 0.06 eV (7%).", "The host was relaxed with its symmetry kept. On a coarser k-mesh that both codes took, VASP's gap with the supercell's PAW files differs from our DFT code's in HSE06 by +0.009 eV (+0.9%), and in DD-RSH-CAM by +0.058 eV (+5.8%). The conduction-band bottom is set by our DFT code's gap, so depths below it from VASP's cells would change by as much against VASP's own.", "DD-RSH-CAM's share of exact exchange comes from the electronic permittivity in r²SCAN, and wasn't made self-consistent. Fitted to the screening in the random-phase approximation on r²SCAN's bands, its inverse range is 1.22 Å⁻¹.", "The search can still miss a lower structure. In 91 settled defects of a random sample, twelve further random starting structures at each charge that they held lowered the least energy at some Fermi level by over 0.1 eV in 11, in r²SCAN's first supercell. The median of those falls was 0.4 eV (17% of the gap), and the largest 1.9 eV. Counting unstable charges too, 27 of 424 states fell by over 0.1 eV. This record's values include no such further random structures.", "To scale any error here, 0.1 eV is 9.1% of this crystal's gap in HSE06. The tests and other runs of ours that the methods' notes cite mostly used earlier builds of the programs."], "on r²SCAN": ["Aligned by the mean electrostatic potential, HSE06's valence-band top lies 0.21 eV below r²SCAN's, and its conduction-band bottom 0.11 eV above r²SCAN's, whose gap is 0.78 eV with the supercell's settings. Unless it is said below, a deep level stays put while those edges move, so its depth changes by that edge's shift.", "With r²SCAN, VASP also relaxed the states that are stable or nearly so in a larger supercell, of 128 atoms whose images lie 15.7 Å apart, and corrected them likewise. That changed their energies by −0.01 eV at +1. In that cell they and the perfect crystal were last relaxed with four k-points in place of one, which by itself changed their energies by up to 0.01 eV. The results include those changes, while the structures are the first cell's. Any other charge takes the change of the nearest one that was repeated. Counting from the valence-band top, the first cell alone gave (+1/0) shallow, about 0.022 eV from the conduction-band bottom by a hydrogen-like model.", "The level (+1/0) is shallow: no deeper state of its electron was found by a search that began in PBEsol, and a hydrogen-like model with a calculated band mass of 0.28 free-electron masses binds it by roughly 0.022 eV.", "These energies put the crystal 14 meV per atom above its competing phases of other formulas, which is within the functional's error, so it is taken as level with them, which narrows the chemical potentials' range or fixes them.", "The chemical potentials rest on energies at 0 K in r²SCAN, by our DFT code, of the elements, the host and any competing phases, each relaxed within its symmetry and searched for lower magnetic states in small cells. Those phases were picked from lists of known and predicted crystals by earlier calculations and learned potentials' estimates, so one may have been missed. Unmeasured cells that seem to be only the host with a little of the guest weren't counted."], "on HSE06": ["Our DFT code then relaxed the perfect cell and two of the defect's structures in HSE06, on the same lattice. The perfect cell's atoms hardly moved. The valence-band top is the perfect cell's highest level, moved by HSE06's step from its k-point to the true top, and the gap of 1.1 eV is HSE06's by our DFT code.", "At each structure's end our DFT code searched for a lower electronic state, with the net spin free. The atoms were held in that search, so it can miss a state that is lower only once they have moved. For the states that count it found none more than 0.03 eV lower.", "With r²SCAN, VASP also relaxed the states that are stable or nearly so in a larger supercell, of 128 atoms whose images lie 15.7 Å apart, and corrected them likewise. That changed their energies by −0.01 eV at +1. In that cell they and the perfect crystal were last relaxed with four k-points in place of one, which by itself changed their energies by up to 0.01 eV. HSE06 wasn't run in that cell, and its energies at those charges are given the same changes. Any other charge takes the change of the nearest one that was repeated.", "As the Fermi level rises through the gap, the defect's charge goes from +1 to 0. (+1/0) is shallow: no deeper state of its electron was found, and a hydrogen-like model with a calculated band mass of 0.28 free-electron masses binds it by roughly 0.022 eV. No negative state was found to be stable in the gap.", "Counting from the valence-band top, the study from r²SCAN's energies, in the same gap, has (+1/0) shallow, about 0.022 eV from the conduction-band bottom by a hydrogen-like model.", "In HSE06 some of the charge is in a band at a charge of 0, so that state is left out.", "The defect's own relaxation in HSE06 gained 0.00 eV at +1.", "These further numbers aren't settled. A state at a charge of 0 isn't counted, since some of the charge is in a band. If it is counted, then by HSE06's own states, at +1 and 0, (+1/0) lies 0.13 eV inside the conduction band. The energy of so spread an electron depends on the cell. At its one k-point, the perfect crystal's lowest empty level lies 0.46 eV above the conduction-band bottom, and the electron gains up to 0.11 eV by exchange with itself.", "A shallow level's depth isn't the hybrid's own, since the model takes the mass and permittivity that the study in r²SCAN used."], "on DD-RSH-CAM": ["Our DFT code then relaxed the perfect cell and two of the defect's structures in DD-RSH-CAM, on the same lattice. The perfect cell's atoms hardly moved. The valence-band top is the perfect cell's highest level, moved by DD-RSH-CAM's step from its k-point to the true top, and the gap of 1.0 eV is DD-RSH-CAM's by our DFT code. DD-RSH-CAM's share of exact exchange falls from 100% at short range to 8% at long range, which is the inverse of the crystal's electronic permittivity, and is half way between at 0.4 Å.", "At each structure's end our DFT code searched for a lower electronic state, with the net spin free. The atoms were held in that search, so it can miss a state that is lower only once they have moved. For the states that count it found none more than 0.03 eV lower.", "With r²SCAN, VASP also relaxed the states that are stable or nearly so in a larger supercell, of 128 atoms whose images lie 15.7 Å apart, and corrected them likewise. That changed their energies by −0.01 eV at +1. In that cell they and the perfect crystal were last relaxed with four k-points in place of one, which by itself changed their energies by up to 0.01 eV. DD-RSH-CAM wasn't run in that cell, and its energies at those charges are given the same changes. Any other charge takes the change of the nearest one that was repeated.", "As the Fermi level rises through the gap, the defect's charge goes from +1 to 0. (+1/0) is shallow: no deeper state of its electron was found, and a hydrogen-like model with a calculated band mass of 0.28 free-electron masses binds it by roughly 0.022 eV. No negative state was found to be stable in the gap.", "Counting from the valence-band top, the study from r²SCAN's energies, in HSE06's gap of 1.1 eV, has (+1/0) shallow, about 0.022 eV from the conduction-band bottom by a hydrogen-like model.", "In DD-RSH-CAM some of the charge is in a band at a charge of 0, so that state is left out.", "The defect's own relaxation in DD-RSH-CAM gained 0.00 eV at +1.", "These further numbers aren't settled. A state at a charge of 0 isn't counted, since some of the charge is in a band. If it is counted, then by DD-RSH-CAM's own states, at +1 and 0, (+1/0) lies 0.08 eV inside the conduction band. The energy of so spread an electron depends on the cell. At its one k-point, the perfect crystal's lowest empty level lies 0.44 eV above the conduction-band bottom, and the electron gains up to 0.14 eV by exchange with itself.", "A shallow level's depth isn't the hybrid's own, since the model takes the mass and permittivity that the study in r²SCAN used."]}, "run_times": ["HSE06 single point, with a search for lower states, in our DFT code (54 atoms): 113 s on 8 vCPUs (AMD EPYC).", "HSE06 relaxation, with a search for lower states, in our DFT code, 3 runs (54 atoms): 66 to 226 s each on 8 vCPUs (AMD EPYC, Intel Xeon).", "HSE06 band edges of the host in our DFT code (2 atoms): 5 s on 16 vCPUs (AMD EPYC).", "DD-RSH-CAM single point, with a search for lower states, in our DFT code (54 atoms): 104 s on 8 vCPUs (AMD EPYC).", "DD-RSH-CAM relaxation, with a search for lower states, in our DFT code, 3 runs (54 atoms): 64 to 359 s each on 8 vCPUs (AMD EPYC, Intel Xeon).", "DD-RSH-CAM band edges of the host in our DFT code (2 atoms): 7 s on 16 vCPUs (AMD EPYC).", "HSE06 single point of a reference in our DFT code, 2 runs (2 atoms): 16 to 18 s each on 8 vCPUs (AMD EPYC).", "r²SCAN single point, with a search for lower states, in our DFT code, 2 runs (54 atoms): 34 to 35 s each on 8 vCPUs (AMD EPYC).", "r²SCAN single point of a reference in our DFT code, 2 runs (2 atoms): 4 to 6 s each on 8 vCPUs (AMD EPYC, Intel Xeon)."]}